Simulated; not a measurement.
{"film": "amorphous In–Ga–Zn oxide (In:Ga:Zn = 1:3:2)", "defect": "one F in place of an O", "series": "F atoms in place of O in amorphous In–Ga–Zn oxide (In:Ga:Zn = 1:3:2), from site to site", "method": "Plane-wave PAW DFT in our DFT code, at the one k-point (¼, ¼, ¼) and at the film's own fixed lattice. r²SCAN found the structures, with the middle of a smooth cutoff at 330 eV in the searches and then at 540 eV. HSE06, DD-PBE0 and HISS are single points at those structures, at 510 eV. DD-PBE0 has 1/ε∞ = 0.294 of exact exchange, by the film's calculated ε∞, and HISS is a double range-separated hybrid. An even number of electrons was relaxed without spin, and then tested for a lower magnetic state in r²SCAN, but not in the hybrids. \"HSE06, relaxed\" is no single point, but has each structure converged again in HSE06. At each charge DFT relaxed starting structures about the site. Where a first round of those gave a form of the wanted sort, with an even number of electrons, a learned potential proposed more. The lowest form of that sort was taken, which needn't be the lowest in the cell. Where hops were searched, it then settled, step by step, into any lower minimum that it reaches with its charge kept, either over less than 0.2 eV or, if that minimum is no hop away, by a way no higher than its lowest hop. The film wasn't annealed about it. At +1 it's the ion F⁻ at the chosen O's site, or within 2.5 Å of it. At −1, r²SCAN searched for a form that traps two further electrons on metals, of which one lies within 4.2 Å of that site or of the ion. Where there is none, or the level (+1/−1) lies over the conduction edge, it's a shallow donor as far as this search shows, and any such trap is at most metastable. Its starts had the ion at or beside its site, so that form and level are for an ion that has had no time to diffuse away. Parting into a neutral vacancy and a distant ion is often lower, and is estimated apart, where both were calculated. That adds the vacancy's formation energy to that of the added ion that is its cell's lowest in r²SCAN, with no interaction or barrier. Charge 0 wasn't searched, since all three traps of one electron that we tested gave it to the band in a larger cell. A formation energy has the Fermi level at the same method's conduction edge, counts F from ½F₂ and O from ½O₂ at rest, and has Kumagai and Oba's correction for a charge's images. A level (q/q′) is the Fermi level at which those charges' lowest forms tie. Unless they say otherwise, levels are counted from the same method's conduction edge in the perfect cell, with its atoms at rest, so a positive one is in the band. The valence edge is that cell's highest filled level, and a level under it means that the holes would rather be in the band. Two charges' forms may lie at different places, and what is calculated from both then includes the energy of that move. The edges are from a 2×2×2 mesh through Γ. Electrons that spread over more than a quarter of the atoms are the band's, and give no value. Atoms' charges and spins, lengths and harmonic wavenumbers are r²SCAN's, the last with all but the defect's own atoms held. A free energy adds the ideal gases, those atoms' modes and an O₂'s spin states, less the chosen O's three modes for each O of the film that those atoms include or replace, and no other change in the film's vibrations or edges. To see whether the glass itself had relaxed, each of r²SCAN's forms was undone and relaxed, which can miss a gain. A form one hop away wasn't, and may include one. It's the end of a hop that was recorded, and others may end lower. In, Ga and Zn count as bonded to O, F or N within 2.65, 2.35 and 2.5 Å, and to Cl within 0.35 more. Two anions are bonded within 2.1 Å, or 2.3 with Cl. A metal's count of O leaves out an added O₂. Its bond to O is broken or made if it passes that length by 0.15 Å on both sides. Coordinates are in Å from the middle of the defect's anions, or from the O that has most of a lone hole, as are a form's distances to the chosen site and to other forms. The film's change leaves out any atom that is added or taken out, with its bonds.", "film's_making": "The film is modelled by 8 cubic, periodic and stoichiometric cells of 168 atoms, with no surface and no hydrogen of their own. A learned potential cooled each from a melt, at 10 K/ps from 1,900 to 700 K, at no pressure. r²SCAN relaxed the cells to zero pressure, though a cube keeps a shear stress of about 1 GPa, and aged them: it put a vacancy (neutral, and +2) or a proton at each O, or a hydride beside each metal atom, relaxed, undid that and relaxed again, and kept any form that was over 0.04 eV lower with no O–O or metal–metal bond. A wider search can still find lower ones. A sputtered or ALD film isn't made so, and its structure may differ.", "known_errors": "At 30 sites of ten such defects in three compositions, r²SCAN's search was repeated with up to twice the starts and other random shakes. Of their 55 forms, 51 kept their energy within 0.05 eV. The other four differed by 0.3 to 0.5 eV (20 to 35% of r²SCAN's mean gap), two each way, so a search can miss a lower form. The two that fell were among the five traps beside F or Cl, so the level (+1/−1) may well be too high, there by 0.15 eV. In cells four times as large, relaxed again in r²SCAN at the lower cutoff and with no new search, 55 formation energies moved by 0.13 eV, and 39 levels by 0.12 (root mean squares; both about 9% of that gap). Those of charged added O, of two holes and of two trapped electrons moved by up to 0.5. At the same structures, 16 r²SCAN levels differed in VASP by 0.04 eV, and 47 formation energies by 0.08 (root mean squares; 3 and 6% of that gap). From each method's conduction edge, 27 two-electron levels of added O, and of N, F or Cl in an O's place, lay on average 0.60 eV higher in r²SCAN than in the RPA with G₀W₀'s edge, and 0.42 higher in HSE06 (20 and 14% of G₀W₀'s gap). DD-PBE0's and HISS's differed from the RPA's by 2 and 4% of it (root mean squares).", "lab_check": "No energy or level of this defect in an amorphous film was compared with a measurement, so those and their trends with composition are unchecked. In crystals, the enthalpies of making ZnF₂ and GaF₃ from their metals' oxides and F₂, with O₂ given off, were compared with measured ones, at 298 K and with r²SCAN's harmonic modes. HSE06's were 2.5% off (0.05 eV for each F; a root mean square), within our bar of 0.2 eV, r²SCAN's and DD-PBE0's 3%, and HISS's 6%. In crystalline In₂O₃ and ZnO, r²SCAN's search found no form that traps further electrons. That agrees with measured films of In₂O₃ and (Mg,Zn)O, in which F is a shallow donor, though most of their F gives no carrier. HSE06's gap of amorphous InGaZnO₄ is 21% under measured ones, and DD-PBE0's and HISS's are 8 to 9% over.", "cell": {"atoms": "In12 Ga36 Zn24 O96", "side_Å": 12.93, "film's_density_g/cm³": 5.48}, "site": "cell 7, site 80 (In2Ga), an O that was chosen at random, apart from its cell's others", "that_O_in_the_perfect_film": {"its_metals_(and_how_many_O_each_has)": "Ga at 1.87 Å (4 O), In at 2.07 Å (6 O), In at 2.07 Å (5 O)", "Bader_charge_e": -1.31, "electron's_potential_energy_over_the_mean_at_O_eV": 0.33, "atoms_within_3.5_Å_of_it_xyz": "O 0.00 0.00 0.00; Ga 0.05 -0.86 1.65; In 0.28 -1.66 -1.21; In -0.16 2.03 -0.41; O 0.78 -2.42 0.86; O -1.70 -1.12 2.08; O 1.45 2.00 -1.75; O 0.96 0.11 2.90; O -1.47 2.43 1.14; O -0.36 -0.40 -3.04; O 2.20 -1.19 -2.06; O -1.55 2.04 -2.04; Zn 1.34 0.57 -3.05; Ga -2.01 0.40 -2.70; O 3.20 1.00 0.72; O 1.16 3.12 1.01"}, "cell's_gap_eV": {"r²SCAN": 1.64, "HSE06": 2.83, "DD-PBE0": 3.98, "HISS": 3.75, "HSE06, relaxed": 2.88}, "calculated_static_permittivity_in_the_correction": 11.3, "charges": [{"charge": "+1", "starting_structures": "26", "it_is": "a fluoride ion", "its_anions": [{"atom": "F", "its_metals_(and_how_many_O_each_has)": "In at 2.10 Å (5 O), In at 2.12 Å (4 O)", "Bader_charge_e": -0.78}], "from_the_chosen_site_Å": 0.16, "film's_change": {"furthest_move": "Ga by 0.93 Å", "move_over_0.5_Å": "1 Ga and 3 O", "bonds_broken": "1 Ga–O", "bonds_made": "2 In–O and 1 Ga–O"}, "atoms_within_3.5_Å_xyz": "F 0.00 0.00 0.00; In 0.31 -1.81 -1.02; In -0.16 2.09 -0.37; O -1.81 -1.22 1.80; Ga -0.12 -1.67 2.32; O 0.79 -2.60 0.98; O 1.48 1.90 -1.63; O -0.28 -0.55 -2.87; O -1.52 2.39 1.17; O -1.52 1.89 -1.98; O 2.23 -1.30 -1.83; Zn 1.41 0.44 -2.89; Ga -1.95 0.25 -2.64; O 0.77 -0.43 3.25; O 3.17 0.91 0.87; O 1.16 3.05 1.10", "its_own_atoms'_wavenumbers_cm⁻¹": [453, 247, 140], "formation_energy_eV": {"r²SCAN": -0.83, "HSE06": -0.53, "DD-PBE0": -0.07, "HISS": -0.14, "HSE06, relaxed": -0.51}, "of_which_the_images'_correction_in_r²SCAN_eV": 0.12, "to_add_for_a_free_energy_eV": {"against": "1 bar of F₂ and 0.2 bar of O₂", "100 °C": -0.07}}, {"charge": "−1", "starting_structures": "40, of which 26 shared their charge with a band, or had no bond to hold it", "it_is": "a fluoride ion, with two electrons trapped near it", "its_anions": [{"atom": "F", "its_metals_(and_how_many_O_each_has)": "Ga at 1.90 Å (3 O), Zn at 2.25 Å (4 O), In at 2.39 Å (4 O)", "Bader_charge_e": -0.8}], "trapped_electrons": {"of_the_highest_filled_level": "In with 4 O has 27% (and gains 0.79 e), In with 4 O has 15% (and gains 0.31 e)", "closest_of_those_metals": "In–In at 2.92 Å, against 3.80 in the perfect film"}, "from_the_chosen_site_Å": 1.84, "film's_change": {"furthest_move": "O by 1.38 Å", "move_over_0.5_Å": "2 O, 1 In and 1 Ga", "bonds_broken": "1 In–O", "bonds_made": "1 In–O and 1 Zn–O"}, "atoms_within_3.5_Å_xyz": "F 0.00 0.00 0.00; Ga -0.58 -1.73 0.53; Zn -0.75 1.93 0.87; In -0.70 1.07 -2.02; O -0.16 -1.32 2.24; O 0.58 2.56 -0.75; O 2.62 0.38 -0.89; O -2.08 1.83 -0.63; O -1.90 0.86 2.03; O -2.36 -1.72 0.14; O 0.28 -2.95 -0.55; In -0.50 -1.80 -2.53; Ga 2.40 2.22 -0.66", "its_own_atoms'_wavenumbers_cm⁻¹": [422, 228, 212], "trapped_electrons'_Kohn–Sham_level_from_the_conduction_edge_eV": {"r²SCAN": -0.87, "HSE06": -1.53, "DD-PBE0": -2.52, "HISS": -2.05, "HSE06, relaxed": -1.62}, "formation_energy_eV": {"r²SCAN": 0.26, "HSE06": 0.02, "DD-PBE0": -0.44, "HISS": -0.18, "HSE06, relaxed": -0.01}, "of_which_the_images'_correction_in_r²SCAN_eV": 0.07, "to_add_for_a_free_energy_eV": {"against": "1 bar of F₂ and 0.2 bar of O₂", "100 °C": -0.06}}], "between_the_charges'_forms_in_r²SCAN_Å": {"+1 and −1": 1.9}, "levels_from_the_conduction_edge_eV": {"(+1/−1)": {"r²SCAN": 0.55, "HSE06": 0.28, "DD-PBE0": -0.18, "HISS": -0.02, "HSE06, relaxed": 0.25}}, "stablest_of_these_charges_at_the_conduction_edge,_before_any_hop": {"r²SCAN": "+1", "HSE06": "+1", "DD-PBE0": "−1", "HISS": "−1", "HSE06, relaxed": "+1"}, "those_methods_agree_on_it": false, "formation_energy_of_this_site's_bare_vacancy,_before_any_settling_elsewhere,_by_charge_eV": {"+2": {"r²SCAN": 4.27, "HSE06": 4.67, "DD-PBE0": 5.71, "HISS": 5.87, "HSE06, relaxed": 4.74}, "0": {"r²SCAN": 3.35, "HSE06": 3.12, "DD-PBE0": 3.21, "HISS": 3.55, "HSE06, relaxed": 3.12}}, "energy_of_filling_it_from_½F₂,_with_electrons_at_the_conduction_edge_eV": {"from charge 0 to +1": {"r²SCAN": -4.18, "HSE06": -3.66, "DD-PBE0": -3.27, "HISS": -3.69, "HSE06, relaxed": -3.62}, "from charge +2 to +1": {"r²SCAN": -5.1, "HSE06": -5.21, "DD-PBE0": -5.78, "HISS": -6.01, "HSE06, relaxed": -5.24}}, "if_it_parts_into_that_vacancy_and_a_distant_ion": {"added_ions_compared_in_this_cell": 2, "formation_energy_of_the_lowest_at_−1_eV": {"r²SCAN": -3.49, "HSE06": -3.45, "DD-PBE0": -3.98, "HISS": -4.02, "HSE06, relaxed": -3.47}, "its_sum_with_the_neutral_vacancy's_eV": {"r²SCAN": -0.15, "HSE06": -0.33, "DD-PBE0": -0.77, "HISS": -0.47, "HSE06, relaxed": -0.35}, "that_sum_over_the_searched_form_at_−1_eV": {"r²SCAN": -0.41, "HSE06": -0.35, "DD-PBE0": -0.33, "HISS": -0.29, "HSE06, relaxed": -0.34}, "level_(+1/−1)_with_that_sum,_from_the_conduction_edge_eV": {"r²SCAN": 0.34, "HSE06": 0.1, "DD-PBE0": -0.35, "HISS": -0.17, "HSE06, relaxed": 0.08}}, "notes": ["At charge −1 the ion lies 1.8 Å from its site, so that form may be better seen as an added ion near a neutral vacancy.", "In r²SCAN, HSE06 and relaxed HSE06 it's a shallow donor here, unless the ion can leave its site behind, and this form at −1 is at most metastable."], "note_on_the_runs": "A run of rough relaxations has up to four, with the time of all and the steps of the longest.", "run_times": ["rough r²SCAN relaxations of a search, in our DFT code, 34 runs (168 atoms): 135 to 1,869 s each on 4 vCPUs (AMD EPYC, Intel Xeon).", "relaxations with a learned potential, and not DFT (168 atoms): 8 s on one shared H100.", "r²SCAN relaxation and single point, in our DFT code, 2 runs (168 atoms): 375 to 527 s each on 8 vCPUs (Intel Xeon).", "single points in HSE06, DD-PBE0, HISS, with the search for lower states, in our DFT code, 2 runs (168 atoms): 44 to 45 s each on one H100.", "HSE06 relaxation and single point, in our DFT code, 2 runs (168 atoms): 24 to 31 s each on one H100.", "r²SCAN force constants by finite differences, in our DFT code, 3 runs (168 atoms): 267 to 561 s each on 8 vCPUs (AMD EPYC, Intel Xeon).", "the molecule F₂ in each method, with its modes, in our DFT code (2 atoms): 341 s on 8 vCPUs (Intel Xeon).", "the molecule O₂ in each method, in our DFT code (2 atoms): 68 s on one H200.", "rough r²SCAN relaxations of a search, in our DFT code (168 atoms): 10 s on one H200.", "r²SCAN relaxation and single point, in our DFT code (168 atoms): 14 s on one H200.", "single points in HSE06, DD-PBE0, HISS, with the search for lower states, in our DFT code (168 atoms): 38 s on one H200.", "HSE06 relaxation and single point, in our DFT code (168 atoms): 30 s on one H200.", "single points in r²SCAN, HSE06, DD-PBE0, HISS, with the search for lower states, in our DFT code (168 atoms): 137 s on one H200.", "single points in HSE06, with the search for lower states, in our DFT code (168 atoms): 41 s on one H200."]}